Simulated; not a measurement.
{"formula": "Nb2CS2", "space_group": "P-3m1", "property": "optical response and colour of a metal", "method": {"name": "r²SCAN+rVV10", "program": "dft", "known_error": "In our tests on 21 metals, its reflectance near 633 nm missed the measured one by 4 percentage points in the median, but by 19 to 28 in copper, TiN and AuAl₂, and in an earlier test by 38 in VN."}, "notes": ["The spectrum is that of independent particles, without local fields or spin–orbit coupling. The free electrons' damping isn't calculated, but taken as 0.1 eV. The transitions between bands are smeared by 0.1 eV, and their lifetimes, which would smooth peaks and dips, are left out.", "A reflectance is a flat surface's at normal incidence, and the colour is that of its mirror reflection in daylight. They and ε are means over polarisations. The film is free-standing and has that mean ε, and the sunlight is AM1.5G. The sphere is far smaller than the wavelength, and a value for a range is a mean over photon energy. The dip is the lowest clear local minimum from 390 to 750 nm, and its place is only rough.", "Local fields would change ε most for light polarised perpendicular to its layers.", "The lowest plasmon is taken as the first energy at which ε₁ rises through zero with an ε₂ under 2, or under 5 if that zero is sharp. The strongest peak of energy loss can lie far higher. Over 8 eV ε₁ often grazes zero, so the plasmon can be many eV wide, and another zero could have counted. Its energy hasn't been tested against measurement."], "structure": {"cell": {"a": 3.279, "c": 8.64}, "sites": [["Nb", "2d", "1/3", "2/3", 0.1379], ["C", "1a", 0, 0, 0], ["S", "2d", "1/3", "2/3", 0.6746]], "relaxed_in": "r²SCAN+rVV10", "starting_structure": "a measured one from the Crystallography Open Database"}, "values": {"unscreened_plasma_energy_of_free_electrons_eV": 3.88, "least_unscreened_plasma_energy_over_polarisations_eV": 1.13, "polarisation_of_plasmon_and_onset": "across c", "lowest_plasmon_eV": 22.11, "interband_onset_eV": null, "reflectance_percent": {"450 nm": 39, "550 nm": 35, "633 nm": 30, "650 nm": 30}, "permittivity_at_633_nm": {"ε1": 9.8, "ε2": 5.4}, "dip_in_reflectance": {"wavelength_nm": 700, "reflectance_percent": 28}, "interband_ε2": {"0.5 eV": 48, "0.75 eV": 22, "1 eV": 7.2, "1.25 eV": 4.6, "1.5 eV": 4.0, "2 eV": 5.4, "3 eV": 13, "5 eV": 12}, "colour_CIELAB": {"L*": 65, "a*": -3, "b*": -6, "C*": 7}, "sunlight_absorbed_by_an_opaque_piece_percent": 53, "daylight_through_a_10_nm_film_percent": 42, "width_of_hyperbolic_range_eV": 0.83, "absorption_of_a_small_sphere_in_water_um2_per_um3": {"400 to 700 nm": 11, "700 to 1350 nm": 11}, "mean_interband_ε2_from_800_to_2500_nm": 15}, "ground_state": {"method": "r²SCAN+rVV10", "program": "dft", "energy_above_hull_meV_per_atom": 36, "magnetic_order": "none"}, "notes_on_the_results": {"notes": ["The free electrons' plasma energy is 3.88 eV (4.7 across c and 1.1 along c). The plasmon is given for light polarised across c, where the crystal conducts best. That polarisation's ε₁ first rises through zero at 1.69 eV, but with an ε₂ of 4.1 that is too damped to count as a plasmon. With such a loss a zero counts only if its width is under a fifth of its energy, and this one's width is 0.37 eV. The lowest zero that is sharp, or has little loss, is the plasmon at 22.11 eV.", "Up to 8 eV, the mean ε₂ of the transitions between bands has local peaks of 48 at 0.5 eV, 14 at 2.9 eV, 15 at 4.2 eV and 8.1 at 7.4 eV. For light polarised across c, the ε₂ of the transitions between bands is already over 1 at 0.3 eV, the lowest energy that is looked at, so no onset is given. A clear window, in which it stays under 1 just above the plasmon, is looked for only where the plasmon lies under 5 eV.", "At 633 nm, by axis, ε is 4.2 + 5.3i across c and 21 + 5.5i along c. Depending on the polarisation, it reflects 25% across c and 42% along c, a contrast of 18 points by the unrounded values.", "Between 0.5 and 5 eV, a small sphere of it in water absorbs with its most prominent peak at 1.53 eV, where its cross-section for each volume is 24 μm² per μm³ and ε is −3.1 + 4.7i for the polarisation that absorbs most. By 5 eV that cross-section has risen further, to 38. The sphere's plasmon needs ε₁ near −3.5 and a small ε₂.", "From 0.63 eV to 1.46 eV the crystal is hyperbolic: ε₁ is negative for one polarisation and positive for another, and in both larger in size than ε₂. The loss matters least at 1.00 eV, where ε is −27 + 11i across c and 14 + 3.2i along c. Its lower end is set by the negative ε₁, and just beyond it ε is −63 + 64i across c. Its upper end is set by the negative ε₁, and just beyond it ε is −4.6 + 4.8i across c."]}, "run_times": {"this_property": ["r²SCAN+rVV10 single point with independent-particle optics (5 atoms, 845 k-points, 35 empty bands): 12 min on 4 vCPUs (AMD EPYC)."]}}